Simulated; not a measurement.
{"formula": "SiC", "space_group": "P3m1", "property": "point defect", "of": {"defect": "B on Si's site", "site": ["Si", "1b", "1/3", "2/3", 0.1001]}, "method": {"name": "r²SCAN supercell at one k-point, searched from several starting structures in PBEsol, corrected for its size, and set against HSE06's band edges", "program": "VASP 6.6.1, with our DFT code for the band edges and the permittivity, and pydefect 0.10.1 for the correction", "known_error": "Twenty-four acceptors' levels were 0.26 eV from measured ones on average, and mostly too deep; formation energies were 0.5 eV off for Schottky and Frenkel pairs, nearly all in halides, and a like calculation of neutral oxygen vacancies was 0.8 eV off."}, "notes": ["The remaining notes are on the crystal's structure and ground state.", "The gap in r²SCAN is typically 20 to 30% too narrow, by our tests."], "caution": "Some of these results are doubtful; see the notes after them.", "structure": {"cell": {"a": 3.078, "c": 25.182}, "sites": [["Si", "1a", 0, 0, 0], ["Si", "1a", 0, 0, 0.2001], ["Si", "1a", 0, 0, 0.4001], ["Si", "1a", 0, 0, 0.6002], ["Si", "1b", "1/3", "2/3", 0.1001], ["Si", "1b", "1/3", "2/3", 0.5002], ["Si", "1b", "1/3", "2/3", 0.8001], ["Si", "1c", "2/3", "1/3", 0.3001], ["Si", "1c", "2/3", "1/3", 0.7], ["Si", "1c", "2/3", "1/3", 0.9001], ["C", "1a", 0, 0, 0.075], ["C", "1a", 0, 0, 0.275], ["C", "1a", 0, 0, 0.4751], ["C", "1a", 0, 0, 0.6752], ["C", "1b", "1/3", "2/3", 0.1753], ["C", "1b", "1/3", "2/3", 0.5754], ["C", "1b", "1/3", "2/3", 0.8753], ["C", "1c", "2/3", "1/3", 0.3753], ["C", "1c", "2/3", "1/3", 0.775], ["C", "1c", "2/3", "1/3", 0.9751]], "relaxed_in": "r²SCAN", "starting_structure": "a measured one from the Crystallography Open Database"}, "values": {"host_band_gap_eV": 2.9, "stable_charges": [0, -1], "transition_levels": [{"charges": "0/-1", "above_valence_band_eV": 0.65, "below_conduction_band_eV": 2.26}], "formation_energy_with_fermi_level_at_valence_band_top_eV": {"+1": 2.87, "0": 2.3, "-1": 2.94}, "formation_energy_with_fermi_level_in_mid_gap_eV": 1.49, "growth_for_these_energies": {"favours_the_defect": "most", "chemical_potentials_from_elements_at_0_K_eV": {"B": -0.16, "Si": -0.6}, "in_equilibrium_with": ["elemental C", "solid B₄C from the Materials Project"]}, "unpaired_electrons": {"0": 1, "-1": 0}}, "measured": ["Measured on SiC (6H, P63mc): defect level above the valence band 300 meV (for B, shallow acceptor).", "Measured on SiC (4H, P63mc): defect level above the valence band 0.29 eV (for B, acceptor).", "Measured on SiC (6H, P63mc): defect level above the valence band 0.73 eV (for B, acceptor, optical ionisation energy).", "Measured on SiC (6H, P63mc): defect level above the valence band 700 meV (for B, acceptor).", "Measured on SiC (6H, P63mc): defect level above the valence band 723 meV, or 0.723 eV (for B, acceptor, cubic site c1).", "Measured on SiC (phase not stated): defect level above the valence band 0.4 eV (for B, acceptor, thermal activation energy at low concentration)."], "ground_state": {"method": "r²SCAN", "program": "our DFT code", "energy_above_hull_meV_per_atom": 0, "magnetic_order": "none"}, "notes_on_the_results": {"notes": ["Charges from +1 to −1 were calculated, in a supercell of 180 atoms whose images lie 9.2 Å apart. There, at one mean-value k-point, away from Γ, VASP relaxed ten defect structures with PBEsol, and then, with r²SCAN, the best at each charge that the defect held. A relaxation stops, often at its first step in the second functional, once it is predicted to gain under 4 meV more in the first or 8 meV in the second, and that gain is counted. One that runs out of steps may have up to 50 meV left. The size correction (after Kumagai and Oba) uses a static permittivity of 9.8 to 10.3 by axis. Of three sites it is on the one that is lowest at a charge of −1, by 0.06 and 0.08 eV in PBEsol. Its other charges were started only there, and on another site its levels may differ. Of the ten sites that Si has, only three were calculated.", "Aligned by the mean electrostatic potential, HSE06's valence-band top lies 0.49 eV below r²SCAN's, and its conduction-band bottom 0.03 eV above r²SCAN's, whose gap is 2.38 eV with the supercell's settings. Unless it is said below, a deep level stays put while those edges move, so its depth changes by that edge's shift.", "At a charge of −1, it has 4 C at 1.77 Å, where Si had 4 C at 1.89 Å. At a charge of 0, with one unpaired electron and 34% of the atoms' spin on five C, it has 4 C at 1.75 to 1.82 Å, where Si had 4 C at 1.89 Å.", "The following capture's numbers are only for information, and aren't settled, since its level may in truth be shallow. At a charge of 0 the defect can capture an electron from the conduction-band bottom, which frees 2.26 eV. The atoms then move, by 0.5 amu^½ Å in mass-weighted distance, and give 0.19 eV to phonons, so the emission peaks at 2.07 eV. Of that relaxation, 0.04 eV is the correction for the cell's size, mostly for the ions' polarisation beyond it. The motion and its forces are only those within the cell. By the forces that set off that motion, the phonons' mean energy is 101 meV, and so the Huang–Rhys factor is 1.8. That makes the band 0.32 eV wide at half its height in the cold, and 0.33 eV at 300 K. The two states' parabolas cross 5.8 eV up, which is the classical barrier to capture without light. Any error in HSE06's gap passes into these energies.", "At a charge of +1, where it isn't stable, the last carriers may be the band's own, which only so small a cell holds near the defect. The depth of the level (0/−1) is nearly all the valence-band top's move to HSE06's and the size correction, so it may in truth be shallow. Only the nearest neighbours are listed, so longer bonds may be left out. HSE06 often makes so wide a gap too narrow, by a few tenths of an eV or, in the widest, by over 2 eV, so levels may lie further from one edge or both than is given, and one just inside the true gap may be missed. The edges' error also passes into the formation energies of charged states, and of those with a shallow or localised carrier.", "The remaining notes are on the crystal's structure and ground state.", "Another structure of this formula is level with the crystal within the error of its estimate. The estimate rests on a stored DFT result in VASP's r²SCAN, shifted by a fit to the scale of our DFT code's r²SCAN. Only the shift depends on a structure that a learned potential relaxed."]}, "run_times": {"this_property": ["Our DFT code, r²SCAN single point (20 atoms, 64 k-points): 9 s on 4 vCPUs (AMD EPYC 7R13).", "Our DFT code, HSE06 single point (20 atoms, 64 k-points): 28 s on 16 vCPUs (AMD EPYC).", "Our DFT code, r²SCAN single point with band energies (20 atoms, 144 k-points, bands at 4 k-points): 10 s on 4 vCPUs (Intel Xeon 6975P-C).", "Our DFT code, r²SCAN DFPT Γ-point phonons, permittivity and Born charges with their ground state (20 atoms, 64 k-points, further k-points of its own for the field's response): 5 s on one H100 GPU.", "pydefect, finite-size charge corrections, 15 runs: 3 to 4 s each on 4 vCPUs, summing to 56 s.", "Its runs, timed or not, include those on the perfect crystal, and any on an element, but not those behind its hull of competing phases."]}}